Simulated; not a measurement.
{"formula": "Sr4Ta2O9", "space_group": "P2_1/c", "property": "spin–orbit splittings at the band edges", "method": {"name": "r²SCAN with spin–orbit coupling", "program": "dft", "known_error": "In our tests on 11 semiconductors with no atom heavier than tellurium, r²SCAN's split-off energies were typically 5% under the measured ones (in Carrier and Wei, arXiv:cond-mat/0403409), while its gaps are usually too narrow, and its spin splittings have had only one test against measurement (Sakano et al., arXiv:1205.3005)."}, "notes": ["The bands, and so the gap, were made self-consistent with spin–orbit coupling, with no atom moved.", "The crystal has an inversion, which with time reversal keeps every level twofold, so no band's spins are split.", "The remaining notes are on the crystal's structure and ground state.", "In a wide-gap oxide of Ti, V, Nb, Ta, Mo or W, the gap in r²SCAN is typically 0 to 15% below the measured edge of absorption, by our tests."], "structure": {"cell": {"a": 10.125, "b": 5.775, "c": 17.774, "beta": 124.05}, "sites": [["Sr", "2a", 0, 0, 0], ["Sr", "2d", 0.5, 0, 0.5], ["Sr", "4e", 0.0483, 0.0167, 0.3962], ["Sr", "4e", 0.2746, 0.0016, 0.2657], ["Sr", "4e", 0.3896, 0.0132, 0.0789], ["Ta", "4e", 0.1711, 0.5072, 0.3337], ["Ta", "4e", 0.3352, 0.5102, 0.1671], ["O", "4e", 0.0349, 0.7127, 0.7512], ["O", "4e", 0.1132, 0.5963, 0.4155], ["O", "4e", 0.1781, 0.1693, 0.5642], ["O", "4e", 0.2034, 0.7167, 0.6276], ["O", "4e", 0.2342, 0.0666, 0.7402], ["O", "4e", 0.2653, 0.2257, 0.3993], ["O", "4e", 0.3634, 0.6817, 0.3962], ["O", "4e", 0.4382, 0.5988, 0.1082], ["O", "4e", 0.4818, 0.2253, 0.2241]], "relaxed_in": "r²SCAN", "starting_structure": "a calculated one from the Alexandria database"}, "values": {"r²SCAN_gap_without_the_coupling_eV": 4.24, "r²SCAN_gap_with_the_coupling_eV": 4.19, "valence_top_at": "Γ", "conduction_bottom_at": "Γ", "valence_spin_splitting_meV": 0, "valence_spin_splitting_coefficient_α_eV_Å": 0, "conduction_spin_splitting_meV": 0, "conduction_spin_splitting_coefficient_α_eV_Å": 0}, "measured": ["Measured on Sr4Ta2O9 (cubic): band gap 4.81 eV (powder)."], "ground_state": {"method": "r²SCAN", "program": "dft", "energy_above_hull_meV_per_atom": 0, "magnetic_order": "none"}, "notes_on_the_results": {"notes": ["Without the coupling, neither edge is a threefold level that lies clear of the other bands, so no split-off energy is given."]}, "run_times": {"this_property": ["r²SCAN+SOC single point with band energies (60 atoms, 12 k-points, with a search for the band edges over many further k-points): 60 s on 16 vCPUs (AMD EPYC)."]}}